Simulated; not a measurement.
{"formula": "ZrTi3C2", "space_group": "P-3m1", "property": "electric field gradients and quadrupole couplings", "method": {"name": "r²SCAN", "program": "dft", "known_error": "In our tests on 74 crystals, none a known magnet or with a U, 83 quadrupole couplings lay typically 10% from the measured ones, but small ones can be far off, and in four salts with nearly degenerate d orbitals Fe's Mössbauer splittings were mostly 1.6 to 3 times too large."}, "notes": ["The gradients are for atoms at rest. Vzz is the tensor's principal value of largest size. A coupling is the size of eQVzz/h, for the isotope's tabulated quadrupole moment Q (Stone, IAEA, INDC(NDS)-0833, 2021). A site's number counts its element's sites in the structure's order.", "The gradients are those of the magnetic state, whose order, uneven filling of the orbitals or slight distortion can give a site a gradient or an asymmetry that the structure's symmetry forbids. Where it makes a site's atoms differ, the largest is given. An NQR line leaves out the hyperfine field of that order, which would split it."], "caution": "Some of these results are doubtful; see the notes after them.", "structure": {"cell": {"a": 6.247, "c": 5.102}, "sites": [["Zr", "2d", "1/3", "2/3", 0.2688], ["Ti", "6i", 0.1678, 0.8322, 0.7793], ["C", "1a", 0, 0, 0], ["C", "3e", 0.5, 0, 0]], "relaxed_in": "r²SCAN", "starting_structure": "a calculated one from the Alexandria database"}, "values": {"sites": {"Zr": {"Vzz_1e21_V_per_m2": -0.84, "asymmetry": 0.0, "isotope": "91Zr", "quadrupole_coupling_size_MHz": 3.56, "highest_NQR_line_MHz": 1.07}, "Ti": {"Vzz_1e21_V_per_m2": 1.75, "asymmetry": 0.49, "Vzz_axis": "at 51° to its shortest bond (to C)", "isotope": "49Ti", "quadrupole_coupling_size_MHz": 10.5, "highest_NQR_line_MHz": 2.19}, "C1": {"Vzz_1e21_V_per_m2": 0.03}, "C2": {"Vzz_1e21_V_per_m2": 0.42, "asymmetry": 0.16}}}, "ground_state": {"method": "r²SCAN", "program": "dft", "energy_above_hull_meV_per_atom": 78, "magnetic_order": "ferromagnetic", "kind_of_order_is_decided_in_this_method": false}, "notes_on_the_results": {"notes": ["At Zr, C1 and C2, a coarser mesh of k-points may change the gradient by up to a quarter, or by 0.04 × 10²¹ V/m² where it is small.", "At C1 the asymmetry comes out as 0.00. Only Vzz is given as a value, and it shows only that the gradient is near zero, since in a metal so small a one may be mostly the k-mesh's noise.", "The remaining notes are on the crystal's structure and ground state.", "The magnetic order is undecided, since a rougher run with opposed spins, which are slight within the atomic spheres, ended near or below parallel spins and wasn't followed up. DFT often gives a metal weak moments that the real one lacks, so this one's may not be real."]}, "run_times": {"this_property": ["r²SCAN single point with electric field gradients, 2 runs (12 atoms, spin-polarised): 22 s (640 k-points) and 35 s (1,300 k-points) on 16 vCPUs (AMD EPYC)."]}}